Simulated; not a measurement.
{"formula": "CoAl2Cl8", "space_group": "C2/c", "property": "altermagnetism and spin splitting", "method": {"name": "r²SCAN+U+rVV10 (U = 2.3 eV on Co)", "program": "dft", "known_error": "Its classing of a given order agreed with a second analysis for all 137 antiferromagnets in our tests, so it is as sure as the calculated order and structure."}, "notes": ["These values belong to the calculated collinear order, which may well not be the real one, and another order would have others.", "The remaining notes are on the crystal's structure and ground state.", "In our tests on five chlorides and bromides, the gap in r²SCAN with a U was up to 1.5 eV too narrow.", "r²SCAN+U+rVV10 can choose the wrong magnetic order, or give one to a crystal that really has none."], "caution": "The crystal's structure or ground state is in some doubt; see the notes after the results.", "values": {"is_altermagnet": false, "largest_spin_moment_within_a_sphere_μB": 2.68}, "structure": {"cell": {"a": 16.837, "b": 7.454, "c": 11.563, "beta": 131.39}, "sites": [["Co", "4e", 0, -0.0076, 0.25], ["Al", "8f", 0.089, 0.2528, 0.5347], ["Cl", "8f", 0.0698, 0.2318, 0.1895], ["Cl", "8f", 0.0863, 0.2475, 0.7197], ["Cl", "8f", 0.1556, 0.0084, 0.5254], ["Cl", "8f", 0.1667, 0.4863, 0.5554]], "relaxed_in": "r²SCAN+U+rVV10 (U = 2.3 eV on Co)", "starting_structure": "a calculated one from the Materials Project"}, "ground_state": {"method": "r²SCAN+U+rVV10", "program": "dft", "energy_above_hull_meV_per_atom": 28, "magnetic_order": "antiferromagnetic", "kind_of_order_is_decided_in_this_method": false}, "notes_on_the_results": {"notes": ["In the calculated order, spins are opposed in all of the Co–Co pairs at 5.78 Å and in all at 7.28 Å. The real crystal's pattern can be another.", "It isn't an altermagnet, since an inversion takes one spin's atoms to the other's, which makes the two spins' bands the same at every k-point. None of the orders that were searched is one.", "The remaining notes are on the crystal's structure and ground state.", "The magnetic order is undecided, since the lowest states are too close to rank with confidence."]}}